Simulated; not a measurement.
{"property": "hyperfine couplings of a paramagnetic defect, as ESR and ENDOR would see them", "host": "tetragonal SrTiO₃", "formula": "SrTiO3", "defect": "Na on a site of Sr next to Na on a site of Sr", "symbol": "Na_Sr–Na_Sr", "charge": -1, "spin_S": "1/2", "method": "Every coupling is calculated by DFT, and not measured, in the plane-wave PAW program VASP 6.6.1 (a patched build), with the tensors as in Szász, Hornos, Marsman and Gali (Phys. Rev. B 88, 075202). Each is under its method's name: the screened hybrid HSE06; DD-PBE0, an unscreened hybrid with a share of 1/ε∞ = 0.177 of exact exchange (with ε∞ from r²SCAN in our DFT code); the meta-GGA r²SCAN; or the GGA PBEsol. With less exact exchange a trapped carrier tends to spread further. The cell has 130 sites, on r²SCAN's lattice from our DFT code, with the Γ point alone, a cutoff of 400 eV and the PAW files Na_pv, O, Sr_sv_GW and Ti_sv. The starting structure and the spin came from an earlier search over sites, shapes and spins, in r²SCAN and HSE06 in our DFT code. HSE06 relaxed it at that spin, aiming at forces under 0.05 eV/Å. Each method was then made self-consistent at that one structure and spin, from HSE06's orbitals. The contact term includes VASP's perturbative term for the core's polarisation at O and Ti, which VASP finds with a GGA's potential in every method. It leaves out the frozen core's polarisation at Na and Sr. The calculation is scalar-relativistic, with no spin–orbit coupling, and so has no g shift and no orbital term. It has no vibrations either. Nuclear spins, moments and abundances are from EasySpin's table, after Stone (IAEA INDC(NDS)-0658 and 0650).", "lab_check": "For nuclei other than transition-metal guests' own, the method passed its check against 73 measured couplings of 45 centres: HSE06's median error in a coupling's size was 7%, with 65 within 30%. DD-PBE0's was 7%, r²SCAN's 10% and PBEsol's 19%. HSE06's median error in 16 measured quadrupole couplings' sizes was 8%, and 58 of 71 centres had the point group of their source's model. Signs weren't checked, and many of the measured values were read from abstracts or from others' tables. Another 8 measured centres have no finished calculation.", "known_error": "In tests in HSE06 on a few centres, the largest coupling of the atom with the most spin changed by up to 7% in a cell twice as large (5 centres, in SiC, AlN, Si₃N₄ and HfO₂), by up to 3% with a higher cutoff and finer grids (9 centres), and by under 1% when relaxed further (10). In the first two of those tests, weaker couplings changed by up to 11% and 6%. All of those were at the Γ point. For five more centres in smaller cells of InGaZnO₄, In₂O₃ and ZnO, three of them at a mean-value point, the higher cutoff and finer grids changed none by over 4%. In narrower gaps the spin reaches further, and the errors are larger: for Se⁺ in Si, in PBEsol, 512 sites on a mesh changed the nearest Si's coupling by about 20%, and a weaker one by over a factor of two. Each PAW file was tested on a few small radicals or free ions, against all-electron X2C in PySCF in the same functional, with the coupling's operator by our own code. Each isotope below has VASP's error in a for the worst test with s-like spin, and for the worst with pure p or d spin, whose a comes from polarisation alone, where there was such a test. Those errors are percentages of the all-electron HSE06 value, and a positive one lies on the side away from zero. With p or d spin, much of r²SCAN's and PBEsol's difference from HSE06 in a is this error in the core's treatment, so b and the atoms' spins compare the functionals more fairly. The field gradients weren't tested in that way. Quadrupole couplings of B, Zn, Ga, Ge and In may be somewhat off. Searching 61 defects again, with three times the random moves, found a lower state at 7 of their 183 stable charges (4%).", "definitions": "Couplings are for H = S·A·I, with the state's whole spin S, and include the sign of the isotope's magnetic moment. The isotropic part a is the contact term. The axial part b is half of the dipolar principal value of largest size, so an axial tensor has a + 2b along its axis and a − b across it. At g = 2, 28.0 MHz splits a line by 1 mT. Vzz is the electric field gradient's principal value of largest size, and η is |Vxx − Vyy|/|Vzz|. In the methods other than HSE06, b and Vzz are from the principal values whose axes lie nearest to HSE06's. An atom's spin is the net spin, in electrons, of all the space that is nearer to it than to any other atom, so a vacancy's is shared among its neighbours. The parts by angular momentum are those within its PAW sphere, which misses much of a diffuse orbital and can take in some of a neighbour's. Places are in Å from the defect's middle. They and the axes are in the Cartesian frame of the primitive cell below. A small v is a vacancy.", "notes": ["In the search this charge was never the lowest, at any Fermi level in the gap, so it would be seen only out of equilibrium, as after light or irradiation.", "A list of an atom's neighbours stops at twelve, so more can lie within its range of lengths.", "In the search for starts, HSE06's perfect cell of this host gained energy by distorting, so some of the distortion here may be the host's own."], "structure_in_HSE06": {"in_words": "One Na lies on a 12-fold site of Sr, with 12 O at 2.60 to 2.99 Å. One Na lies on a 12-fold site of Sr, with 12 O at 2.54 to 3.07 Å. Those two atoms are 3.81 Å apart.", "atoms_as_element_x_y_z_spin": ["Na 0.04 0.02 -1.90 0.00", "Na -0.04 -0.02 1.90 0.00", "O 1.28 -1.39 0.22 0.00", "O 1.36 1.43 0.34 0.00", "O -1.46 1.35 0.24 0.00", "O 2.63 0.07 -1.73 0.00", "O 1.28 1.36 -3.82 0.00", "O 1.34 -1.44 -3.69 0.00", "O -1.44 -1.36 -3.62 0.00", "O -0.02 2.69 -1.73 0.00", "O -0.13 -2.73 2.18 0.00", "O -1.55 -1.48 0.14 0.00", "O -1.52 1.42 -3.74 0.00", "O -2.82 -0.09 2.18 0.00", "O 1.27 1.33 4.02 0.75", "O 2.80 -0.12 2.18 0.00", "O -0.03 -2.88 -1.73 0.00", "O -0.17 2.89 2.18 0.00", "O -2.93 0.06 -1.73 0.00", "O 1.32 -1.39 4.17 0.05", "O -1.46 1.39 4.14 0.05", "O -1.46 -1.39 4.25 0.00", "Ti -0.03 -2.67 0.12 0.00", "Ti -2.73 0.03 0.12 0.00", "Ti 0.00 2.71 0.12 0.00", "Ti 2.70 0.01 0.12 0.00"]}, "spin_on_all_atoms_by_element": {"HSE06": {"Na": 0.0, "O": 1.08, "Sr": -0.01, "Ti": -0.07}, "DD-PBE0": {"Na": 0.0, "O": 1.08, "Sr": -0.01, "Ti": -0.07}, "r²SCAN": {"Na": 0.0, "O": 1.1, "Sr": -0.01, "Ti": -0.09}, "PBEsol": {"Na": 0.0, "O": 1.09, "Sr": -0.01, "Ti": -0.08}}, "isotopes": {"²³Na": {"I": "3/2", "γ/2π_MHz/T": 11.269, "Q_barn": 0.104, "natural_abundance_percent": 100.0, "tests_on_radicals": {"with s-like spin": {"all_electron_a_in_HSE06_MHz": 877, "VASP's_error_percent": {"HSE06": -3, "r²SCAN": -13, "PBEsol": -3}}}}, "¹⁷O": {"I": "5/2", "γ/2π_MHz/T": -5.774, "Q_barn": -0.0256, "natural_abundance_percent": 0.038, "tests_on_radicals": {"with s-like spin": {"all_electron_a_in_HSE06_MHz": -275, "VASP's_error_percent": {"HSE06": 3, "r²SCAN": 15, "PBEsol": 6}}, "with pure p spin": {"all_electron_a_in_HSE06_MHz": -58.8, "VASP's_error_percent": {"HSE06": 5, "r²SCAN": 69, "PBEsol": 19}}, "VASP's_error_in_b_in_HSE06_percent": 2}}, "⁸⁷Sr": {"I": "9/2", "γ/2π_MHz/T": -1.851, "Q_barn": 0.305, "natural_abundance_percent": 7.0, "tests_on_radicals": {"with s-like spin": {"all_electron_a_in_HSE06_MHz": -405, "VASP's_error_percent": {"HSE06": -2, "r²SCAN": 24, "PBEsol": -1}}, "VASP's_error_in_b_in_HSE06_percent": 8}}, "⁴⁷Ti": {"I": "5/2", "γ/2π_MHz/T": -2.404, "Q_barn": 0.302, "natural_abundance_percent": 7.44, "tests_on_radicals": {"with pure d spin": {"all_electron_a_in_HSE06_MHz": 54.8, "VASP's_error_percent": {"HSE06": 21, "r²SCAN": -7}}, "with s-like spin": {"all_electron_a_in_HSE06_MHz": -40.1, "VASP's_error_percent": {"HSE06": -18, "r²SCAN": 28, "PBEsol": -20}}, "VASP's_error_in_b_in_HSE06_percent": 6}}}, "about_the_shells": "No symmetry was imposed on the runs. The approximate point group has those of the crystal's operations that keep the nearby atoms within 0.07 Å (0.2 Å in a flexible network, if its bonds match), and the main spins and their couplings within 15%, in HSE06 or on a mesh if one was run. Spins and tensors are averaged over it, since the supercell and its k-point often have less symmetry than the defect. Where they split like nuclei by more than that, the group found is too low. A shell is the nuclei of one element that lie about as far from the defect's middle and whose principal values match within about 5% of the largest, by symmetry or by chance. Its values are their mean, and its place, neighbours and axis are those of one of them. Only the defect's own atoms, those with the most spin and the most strongly coupled are given, and none that lies nearly as close to the defect's image in the next cell. The values are for one frozen structure, whose spin can be gathered on fewer atoms than ESR finds. A real centre that hops or tunnels between like distortions shows their average, and one on another of the host's sites may differ.", "approximate_point_group": "C1", "shells": [{"nucleus": "²³Na", "count": 1, "role": "the defect's own", "place_Å": "-0.04 -0.02 1.90", "from_the_nearest_atom_with_the_most_spin_Å": 2.83, "neighbours": "8 O at 2.54 to 2.85 Å", "spin_on_each_atom": {"HSE06": 0.0, "DD-PBE0": -0.001, "r²SCAN": -0.001, "PBEsol": 0.0}, "isotropic_a_MHz": {"HSE06": -2.17, "DD-PBE0": -2.26, "r²SCAN": -2.11, "PBEsol": -1.29}, "axial_b_MHz": {"HSE06": 0.81, "DD-PBE0": 0.72, "r²SCAN": 0.59, "PBEsol": 0.45}, "principal_values_in_HSE06_MHz": [-2.98, -2.97, -0.55], "axis_of_b_in_HSE06": "0.44 0.47 0.76", "quadrupole_coupling_eQVzz/h_MHz": {"HSE06": 0.83, "DD-PBE0": 0.72, "r²SCAN": 0.53, "PBEsol": 0.3}, "η_in_HSE06": 0.06}, {"nucleus": "²³Na", "count": 1, "role": "the defect's own", "place_Å": "0.04 0.02 -1.90", "from_the_nearest_atom_with_the_most_spin_Å": 6.19, "neighbours": "11 O at 2.60 to 2.97 Å", "spin_on_each_atom": {"HSE06": 0.0, "DD-PBE0": 0.0, "r²SCAN": 0.0, "PBEsol": 0.0}, "isotropic_a_MHz": {"HSE06": 0.0, "DD-PBE0": -0.01, "r²SCAN": -0.03, "PBEsol": -0.09}, "axial_b_MHz": {"HSE06": 0.08, "DD-PBE0": 0.08, "r²SCAN": 0.07, "PBEsol": 0.06}, "principal_values_in_HSE06_MHz": [0.16, -0.1, -0.06], "axis_of_b_in_HSE06": "-0.05 0.17 0.98", "quadrupole_coupling_eQVzz/h_MHz": {"HSE06": 0.43, "DD-PBE0": 0.43, "r²SCAN": 0.44, "PBEsol": 0.41}}, {"nucleus": "¹⁷O", "count": 1, "role": "the one with the most spin in HSE06", "place_Å": "1.27 1.33 4.02", "neighbours": "2 Ti at 2.07 Å and 2 Sr at 2.75 to 2.79 Å", "spin_on_each_atom": {"HSE06": 0.754, "DD-PBE0": 0.682, "r²SCAN": 0.576, "PBEsol": 0.422}, "spin_in_its_sphere_in_HSE06": {"s": 0.011, "p": 0.612}, "isotropic_a_MHz": {"HSE06": -41.9, "DD-PBE0": -34.0, "r²SCAN": -67.2, "PBEsol": -15.6}, "core's_part_of_a_in_HSE06_MHz": 96.9, "axial_b_MHz": {"HSE06": -112, "DD-PBE0": -102, "r²SCAN": -86.8, "PBEsol": -61.3}, "principal_values_in_HSE06_MHz": [-267, 70.6, 70.5], "axis_of_b_in_HSE06": "0.68 0.68 0.27", "quadrupole_coupling_eQVzz/h_MHz": {"HSE06": -13.3, "DD-PBE0": -11.8, "r²SCAN": -9.56, "PBEsol": -6.18}, "η_in_HSE06": 0.25}, {"nucleus": "¹⁷O", "count": 2, "place_Å": "1.38 3.97 4.16", "from_the_nearest_atom_with_the_most_spin_Å": 2.65, "neighbours": "2 Ti at 1.89 to 2.08 Å and 2 Sr at 2.63 to 2.73 Å", "spin_on_each_atom": {"HSE06": 0.084, "DD-PBE0": 0.095, "r²SCAN": 0.097, "PBEsol": 0.092}, "spin_in_its_sphere_in_HSE06": {"s": 0.002, "p": 0.076}, "isotropic_a_MHz": {"HSE06": -11.6, "DD-PBE0": -9.94, "r²SCAN": -14.6, "PBEsol": -5.54}, "core's_part_of_a_in_HSE06_MHz": 12.4, "axial_b_MHz": {"HSE06": -14.2, "DD-PBE0": -15.7, "r²SCAN": -15.8, "PBEsol": -14.2}, "principal_values_in_HSE06_MHz": [-40.1, 2.8, 2.51], "axis_of_b_in_HSE06": "-0.35 0.94 0.02", "quadrupole_coupling_eQVzz/h_MHz": {"HSE06": -1.95, "DD-PBE0": -1.99, "r²SCAN": -1.84, "PBEsol": -1.57}, "η_in_HSE06": 0.74}, {"nucleus": "¹⁷O", "count": 2, "place_Å": "1.32 -1.39 4.17", "from_the_nearest_atom_with_the_most_spin_Å": 2.72, "neighbours": "2 Ti at 1.90 to 1.98 Å and 2 Sr at 2.69 to 2.73 Å", "spin_on_each_atom": {"HSE06": 0.051, "DD-PBE0": 0.059, "r²SCAN": 0.067, "PBEsol": 0.066}, "spin_in_its_sphere_in_HSE06": {"s": 0.001, "p": 0.047}, "isotropic_a_MHz": {"HSE06": -8.56, "DD-PBE0": -7.34, "r²SCAN": -10.6, "PBEsol": -4.12}, "core's_part_of_a_in_HSE06_MHz": 7.66, "axial_b_MHz": {"HSE06": -8.93, "DD-PBE0": -10.1, "r²SCAN": -11.1, "PBEsol": -10.3}, "principal_values_in_HSE06_MHz": [-26.4, 0.46, 0.28], "axis_of_b_in_HSE06": "-0.38 0.91 -0.16", "quadrupole_coupling_eQVzz/h_MHz": {"HSE06": -1.32, "DD-PBE0": -1.28, "r²SCAN": -1.21, "PBEsol": -1.1}, "η_in_HSE06": 0.98}, {"nucleus": "⁸⁷Sr", "count": 1, "place_Å": "2.74 2.79 6.08", "from_the_nearest_atom_with_the_most_spin_Å": 2.92, "neighbours": "12 O at 2.63 to 2.92 Å", "spin_on_each_atom": {"HSE06": -0.003, "DD-PBE0": -0.003, "r²SCAN": -0.003, "PBEsol": -0.002}, "spin_in_its_sphere_in_HSE06": {"s": -0.002, "d": -0.002}, "isotropic_a_MHz": {"HSE06": 3.59, "DD-PBE0": 3.39, "r²SCAN": 3.77, "PBEsol": 1.93}, "axial_b_MHz": {"HSE06": -0.15, "DD-PBE0": -0.13, "r²SCAN": -0.1, "PBEsol": -0.06}, "principal_values_in_HSE06_MHz": [3.84, 3.65, 3.28], "axis_of_b_in_HSE06": "0.72 0.70 0.00", "quadrupole_coupling_eQVzz/h_MHz": {"HSE06": 8.44, "DD-PBE0": 8.05, "r²SCAN": 8.27, "PBEsol": 8.48}, "η_in_HSE06": 0.34}, {"nucleus": "⁴⁷Ti", "count": 2, "place_Å": "-0.13 2.85 4.02", "from_the_nearest_atom_with_the_most_spin_Å": 2.07, "neighbours": "6 O at 1.84 to 2.09 Å", "spin_on_each_atom": {"HSE06": -0.026, "DD-PBE0": -0.026, "r²SCAN": -0.025, "PBEsol": -0.019}, "spin_in_its_sphere_in_HSE06": {"s": -0.001, "p": -0.003, "d": -0.025}, "isotropic_a_MHz": {"HSE06": 3.27, "DD-PBE0": 2.91, "r²SCAN": 3.98, "PBEsol": 1.95}, "core's_part_of_a_in_HSE06_MHz": -1.28, "axial_b_MHz": {"HSE06": -0.21, "DD-PBE0": -0.19, "r²SCAN": -0.2, "PBEsol": -0.09}, "principal_values_in_HSE06_MHz": [3.56, 3.41, 2.84], "axis_of_b_in_HSE06": "-0.08 -0.16 0.98", "quadrupole_coupling_eQVzz/h_MHz": {"HSE06": -11.3, "DD-PBE0": -10.2, "r²SCAN": -9.2, "PBEsol": -7.55}, "η_in_HSE06": 0.81}, {"nucleus": "⁸⁷Sr", "count": 1, "place_Å": "2.71 2.76 2.10", "from_the_nearest_atom_with_the_most_spin_Å": 2.79, "neighbours": "12 O at 2.59 to 2.93 Å", "spin_on_each_atom": {"HSE06": -0.003, "DD-PBE0": -0.003, "r²SCAN": -0.003, "PBEsol": -0.002}, "spin_in_its_sphere_in_HSE06": {"s": -0.002, "d": -0.002}, "isotropic_a_MHz": {"HSE06": 2.87, "DD-PBE0": 2.81, "r²SCAN": 3.42, "PBEsol": 1.81}, "axial_b_MHz": {"HSE06": -0.14, "DD-PBE0": -0.13, "r²SCAN": -0.1, "PBEsol": -0.07}, "principal_values_in_HSE06_MHz": [3.09, 2.93, 2.59], "axis_of_b_in_HSE06": "0.71 0.71 -0.03", "quadrupole_coupling_eQVzz/h_MHz": {"HSE06": -8.73, "DD-PBE0": -7.62, "r²SCAN": -6.22, "PBEsol": -4.04}, "η_in_HSE06": 0.3}], "agreement_between_methods": {"about": "Each is against HSE06. The overlap is 1 − Σ|s − s′|/Σ(|s| + |s′|) over all atoms, and is 1 where their spins are the same. The counts and the mean are over the shells above that have a principal value of 5 MHz or more in HSE06, and the mean is of the changes' sizes, in the principal value whose axis lies nearest to that of HSE06's largest.", "DD-PBE0": {"overlap_of_the_atoms'_spins": 0.93, "shells_with_the_same_sign_of_a": "3 of 3", "same_strongest_shell": true, "mean_change_in_the_largest_principal_value_percent": 6}, "r²SCAN": {"overlap_of_the_atoms'_spins": 0.83, "shells_with_the_same_sign_of_a": "3 of 3", "same_strongest_shell": true, "mean_change_in_the_largest_principal_value_percent": 16}, "PBEsol": {"overlap_of_the_atoms'_spins": 0.69, "shells_with_the_same_sign_of_a": "3 of 3", "same_strongest_shell": true, "mean_change_in_the_largest_principal_value_percent": 23}}, "host_crystal": {"space_group": "I4/mcm", "primitive_cell_Å": ["-5.5178 0.0000 0.0000", "0.0000 -5.5178 0.0000", "2.7589 2.7589 3.9129"], "supercell_matrix": [[-2, 1, 0], [-1, -1, 1], [2, 1, 3]], "nearest_image_Å": 12.3}, "run_times": ["a rough start in PBEsol or PBEsol+U, an HSE06 relaxation, and the couplings in HSE06 and then in the three other methods, in VASP (130 atoms): 5,026 s on 16 vCPUs (AMD EPYC)."]}